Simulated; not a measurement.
{"formula": "CsPaSe2Cl", "space_group": "P2_1/m", "property": "altermagnetism and spin splitting", "method": {"name": "r²SCAN+rVV10", "program": "dft", "known_error": "Its classing of a given order agreed with a second analysis for all 137 antiferromagnets in our tests, so it is as sure as the calculated order and structure."}, "notes": ["These values belong to the calculated collinear order, which may well not be the real one, and another order would have others.", "The values leave out spin–orbit coupling.", "The remaining notes are on the crystal's structure and ground state.", "Few compounds of Pa have been made, so a missing competing phase is likelier than usual.", "A partly filled 5f shell has several states in r²SCAN, and a calculation can end in one that is up to 0.1 eV per atom above the lowest, with another gap and another ranking of the magnetic orders.", "The moments on protactinium are the spins alone, without the orbital moment, which opposes the spin and is usually as large or larger. The real moments on protactinium, and their order, may be quite different, or they may vanish.", "r²SCAN puts the filled 5f levels of protactinium too high and the empty ones too low, so the real gap may be much wider than r²SCAN's.", "With spin–orbit coupling a gap in r²SCAN+rVV10 is usually too narrow, so it needn't be nearer the real one than the gap without.", "r²SCAN+rVV10 can choose the wrong magnetic order, or give one to a crystal that really has none."], "caution": "The crystal's structure or ground state is in some doubt; see the notes after the results.", "values": {"is_altermagnet": false, "largest_spin_moment_within_a_sphere_μB": 0.93}, "structure": {"cell": {"a": 9.139, "b": 4.256, "c": 9.489, "beta": 102.68}, "sites": [["Cs", "2e", 0.1799, 0.25, 0.2899], ["Pa", "2e", 0.6794, 0.25, 0.1424], ["Se", "2e", 0.1338, 0.25, 0.8967], ["Se", "2e", 0.5342, 0.25, 0.8349], ["Cl", "2e", 0.7939, 0.25, 0.4251]], "relaxed_in": "r²SCAN+rVV10", "starting_structure": "a calculated one from the Alexandria database"}, "ground_state": {"method": "r²SCAN+rVV10", "program": "dft", "energy_above_hull_meV_per_atom": 45, "magnetic_order": "antiferromagnetic", "kind_of_order_is_decided_in_this_method": false}, "notes_on_the_results": {"notes": ["In the calculated order, spins are opposed in all of the Pa–Pa pairs at 4.26 Å and in half at 4.32 Å. The real crystal's pattern can be another.", "It isn't an altermagnet, since a translation takes one spin's atoms to the other's, which makes the two spins' bands the same at every k-point. None of the orders that were searched is one.", "The remaining notes are on the crystal's structure and ground state.", "The crystal's relaxation moved far from the starting structure.", "The magnetic order is undecided, since the lowest states are too close to rank with confidence.", "The gap depends on the order: in r²SCAN+rVV10 and on the same k-points, another state, with a net moment of 1.0 μB per formula unit, has a gap that is 0.11 eV narrower."]}}